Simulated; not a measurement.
{"material": "amorphous SiO₂/largely crystalline HfO₂ with an oxide layer of Nd", "family": "dipole layers between amorphous silica and largely crystalline hafnia", "design": {"dopant": "Nd", "codopant": null, "share": 50}, "added_cations_1e14_per_cm2": {"Nd": 7.26}, "method": "Learned potentials made this structure. NEP89 quenched the two films, and PET-MAD relaxed them, and then, with every mass set to 25 u, melted the middle of the stack at 5000 K, held it at 3200 K for 4.5 ps, cooled it to 1400 K in 9 ps and then to 100 K, and relaxed it. r²SCAN in our DFT code at 500 eV (PAW, Γ point, dipole correction) then relaxed it for up to 12 steps, towards 0.12 eV/Å. Atoms tagged 0 stayed where the potentials put them, and those tagged 2 moved as one body. The undoped stacks' and crystalline oxides' values were calculated beforehand in our DFT code, with the same PAW files. A threshold shift is the vacuum step of a blank, which is the same stack with a layer of HfO₂, less this stack's. The learned potential is poor for open 4f shells, so it melted La in place of Nd, and only the DFT relaxation tells the two apart. There Nd is trivalent, with its 4f electrons held in the core, so their levels are left out of the gap.", "check_against_measurements": "This method missed its check: for six elements, differences between mean shifts were 0.32 V off, where 0.25 was allowed and predicting no change gives 0.44. That supports a large change's direction, and not its size. The other quantities are unchecked. No measured shift was compared for Nd.", "limits": "There is no silicon channel, gate metal or fixed charge, and the layer was put at the interface by hand. The potentials have no explicit long-range electrostatics. PET-MAD's energies favour large dipoles more than r²SCAN's do, so it probably exaggerates differences between layers. The slab's free faces can set its gap. The melt's height is fixed by an assumed volume for each oxide, which the added thickness mostly repeats.", "note": "This is one small glass. Its step scatters from glass to glass by 0.6 to 1.2 V, depending on the layer, so only the mean of many is a prediction. A state's shares are as our DFT code divides it among the atoms, and another division would give other shares.", "caution": "Some of these results are doubtful; see the notes after them.", "zero_of_the_shifts": "The blank only adds HfO₂ to HfO₂, which should shift nothing, yet its vacuum step lies 0.26 ± 0.05 V from that of the stack with no layer, for an unknown cause. So the zero of these shifts is unsure by about that much, and those from the blank were mostly more negative than the measured ones.", "threshold_shift_of_all_cells_V": {"mean": -0.508, "standard_error": 0.069, "cells": 127, "mean_from_the_stack_with_no_layer": -0.242}, "r2SCAN": {"vacuum_step_hafnia_less_silica_eV": -1.504, "slab_gap_eV": 3.759, "highest_filled_state_shares": {"O": 0.95, "Si": 0.01, "Hf": 0.02, "Nd": 0.02}, "lowest_empty_state_shares": {"O": 0.39, "Si": 0.0, "Hf": 0.59, "Nd": 0.01}, "threshold_shift_V": 0.77, "largest_force_left_eV_per_angstrom": 0.12, "dopants": {"Nd": {"effective_coordination_number": 5.39, "oxygen_bond_angstrom": 2.401, "share_of_its_oxygens_on_Si": 0.47, "share_of_its_oxygens_on_Hf": 0.53}}, "Si_O_Si_bridges": 42, "oxygens_on_one_Si": 14, "O_O_bonds": 0}, "structure_from_the_learned_potentials": {"cell_angstrom": [10.5, 10.5, 29.0], "elements": "O O Si O O O O O O O Si O O O Si Si O O Si Si O O Si Si O O Si O Si Si O Si Si Si Si Si O Si Si O Si O Si O O O O O Si O O O O O O Si O O O O O O O Si O O Si O O O O O O Hf Hf Hf O O O Hf O O O O O Hf O O O Hf Hf Hf O O O Hf O O O O O Hf O O O O O O O Hf O O O O Hf O Hf O O Hf Hf O O O Hf O O O O O Hf O Hf Hf Hf Hf O Hf O O O Hf O Hf O O O O Nd O Nd O O O Nd O Nd Nd O O O Nd Nd Nd", "tags": "10100010110100101111011010000011100011111111101011110000100000100001011122112221211122111112122221211212212122121111121221112222222111121112222111111111111111111111", "positions_angstrom": [[8.391, 8.82, 9.928], [10.096, 2.97, 5.993], [0.67, 10.166, 11.185], [10.276, 7.886, 8.116], [8.275, 9.634, 7.473], [0.673, 5.413, 7.234], [4.408, 3.077, 14.22], [6.567, 9.819, 5.328], [1.257, 6.383, 9.7], [10.161, 8.57, 14.221], [7.968, 6.648, 6.342], [9.632, 0.382, 15.952], [10.433, 0.871, 7.537], [6.603, 4.826, 8.334], [7.307, 3.165, 11.421], [10.237, 1.318, 5.983], [3.322, 2.512, 11.064], [0.982, 1.273, 11.503], [7.951, 9.278, 11.462], [0.661, 5.946, 11.162], [8.426, 7.992, 5.486], [1.792, 9.436, 12.019], [4.584, 2.938, 10.084], [3.906, 7.888, 7.892], [4.2, 7.494, 11.98], [9.047, 0.356, 5.358], [1.273, 0.52, 8.368], [5.052, 3.951, 6.512], [8.095, 9.594, 5.86], [8.754, 8.41, 8.424], [8.724, 2.747, 10.694], [5.024, 7.973, 10.68], [1.784, 2.276, 10.548], [2.573, 0.771, 5.828], [4.541, 2.48, 6.963], [5.128, 10.182, 5.993], [2.271, 1.112, 17.216], [3.27, 0.739, 18.512], [9.562, 7.39, 13.253], [0.718, 1.948, 14.365], [6.11, 5.274, 9.838], [6.166, 9.02, 11.216], [3.39, 4.015, 19.063], [0.826, 3.533, 10.398], [1.674, 5.23, 12.189], [2.347, 10.496, 7.264], [5.94, 2.346, 10.837], [4.578, 6.407, 7.743], [9.775, 3.807, 10.008], [9.699, 5.266, 10.706], [5.998, 6.817, 10.081], [9.63, 10.01, 11.686], [7.896, 7.128, 7.911], [5.435, 1.147, 6.675], [3.135, 2.264, 6.167], [9.962, 4.317, 6.955], [7.428, 10.485, 12.497], [4.354, 2.448, 8.57], [2.32, 7.533, 7.653], [6.473, 6.124, 5.985], [8.878, 5.3, 6.232], [1.109, 0.936, 5.148], [4.124, 8.458, 9.403], [0.96, 6.769, 8.128], [9.624, 3.639, 8.402], [4.681, 8.892, 6.878], [5.628, 5.337, 7.135], [1.944, 1.793, 9.035], [3.78, 10.468, 5.069], [8.194, 7.93, 12.478], [7.148, 8.794, 15.384], [0.869, 10.007, 9.564], [5.765, 5.753, 21.92], [7.02, 2.251, 23.502], [0.624, 1.828, 16.376], [5.899, 2.027, 19.593], [8.488, 5.755, 22.107], [5.766, 2.251, 21.92], [5.728, 0.502, 23.877], [7.143, 7.319, 16.778], [5.726, 7.508, 23.876], [0.085, 9.33, 18.424], [9.789, 0.454, 20.311], [1.812, 3.986, 19.551], [0.473, 4.003, 23.868], [9.605, 7.503, 22.395], [0.938, 3.77, 16.151], [9.847, 7.557, 20.289], [7.07, 7.849, 19.92], [1.354, 9.179, 19.845], [10.16, 8.924, 16.338], [7.022, 9.25, 23.502], [4.551, 0.511, 20.369], [3.241, 2.254, 22.116], [5.769, 9.248, 21.918], [9.603, 4.003, 22.394], [0.474, 0.502, 23.869], [7.022, 0.138, 19.556], [8.49, 9.252, 22.108], [6.782, 1.425, 14.911], [0.177, 7.256, 12.048], [4.352, 7.506, 22.406], [8.564, 4.145, 16.232], [8.17, 7.501, 23.925], [2.915, 4.003, 23.928], [4.572, 7.375, 20.242], [5.727, 4.005, 23.877], [10.078, 5.332, 18.065], [8.168, 4.003, 23.92], [1.765, 9.252, 23.502], [9.93, 2.35, 18.097], [0.473, 7.503, 23.869], [1.803, 7.205, 19.329], [9.763, 3.957, 20.243], [6.048, 5.9, 19.856], [3.735, 5.105, 17.934], [0.416, 2.17, 19.823], [0.516, 5.747, 21.912], [7.084, 4.696, 10.98], [1.766, 5.751, 23.5], [7.022, 5.753, 23.502], [1.605, 8.62, 16.161], [4.47, 4.333, 20.264], [6.971, 3.872, 19.915], [9.604, 0.504, 22.396], [3.238, 9.256, 22.116], [2.914, 0.504, 23.931], [3.239, 5.755, 22.114], [0.513, 2.251, 21.914], [8.169, 0.502, 23.923], [4.354, 0.504, 22.407], [6.893, 2.507, 17.809], [10.204, 5.414, 15.874], [8.622, 9.204, 19.601], [5.351, 9.207, 19.593], [4.355, 4.005, 22.405], [4.395, 9.509, 14.066], [0.458, 5.762, 19.748], [1.589, 6.043, 15.12], [0.515, 9.248, 21.914], [8.486, 2.252, 22.108], [1.767, 2.252, 23.5], [2.913, 7.503, 23.929], [8.395, 3.934, 18.326], [5.502, 8.19, 17.73], [7.153, 5.677, 18.147], [3.141, 9.44, 18.812], [4.878, 0.443, 18.007], [9.115, 1.093, 13.632], [7.42, 2.945, 12.985], [5.987, 7.894, 13.658], [8.245, 9.013, 17.701], [9.241, 7.127, 16.443], [3.875, 2.451, 18.79], [3.185, 7.353, 17.367], [9.362, 5.984, 14.024], [2.27, 8.092, 13.649], [6.878, 0.216, 16.776], [6.087, 6.236, 15.434], [4.671, 4.541, 10.089], [1.952, 0.816, 19.695], [2.212, 3.944, 14.066], [5.241, 0.988, 13.239], [6.379, 3.77, 15.287]]}, "structure_after_r2SCAN": {"cell_angstrom": [10.5, 10.5, 29.0], "elements": "O O Si O O O O O O O Si O O O Si Si O O Si Si O O Si Si O O Si O Si Si O Si Si Si Si Si O Si Si O Si O Si O O O O O Si O O O O O O Si O O O O O O O Si O O Si O O O O O O Hf Hf Hf O O O Hf O O O O O Hf O O O Hf Hf Hf O O O Hf O O O O O Hf O O O O O O O Hf O O O O Hf O Hf O O Hf Hf O O O Hf O O O O O Hf O Hf Hf Hf Hf O Hf O O O Hf O Hf O O O O Nd O Nd O O O Nd O Nd Nd O O O Nd Nd Nd", "tags": "10100010110100101111011010000011100011111111101011110000100000100001011122112221211122111112122221211212212122121111121221112222222111121112222111111111111111111111", "positions_angstrom": [[8.398, 8.875, 9.905], [10.096, 2.97, 5.993], [0.735, 10.188, 11.161], [10.276, 7.886, 8.116], [8.275, 9.634, 7.473], [0.673, 5.413, 7.234], [4.621, 3.072, 14.049], [6.567, 9.819, 5.328], [1.311, 6.342, 9.656], [10.365, 8.653, 14.048], [7.968, 6.648, 6.342], [9.82, 0.496, 15.684], [10.433, 0.871, 7.537], [6.603, 4.826, 8.334], [7.343, 3.209, 11.388], [10.237, 1.318, 5.983], [3.315, 2.531, 11.042], [0.926, 1.32, 11.432], [8.006, 9.375, 11.415], [0.696, 5.96, 11.112], [8.426, 7.992, 5.486], [1.938, 9.563, 11.956], [4.588, 2.963, 10.082], [3.906, 7.888, 7.892], [4.252, 7.46, 11.968], [9.047, 0.356, 5.358], [1.273, 0.52, 8.368], [5.052, 3.951, 6.512], [8.095, 9.594, 5.86], [8.754, 8.41, 8.424], [8.74, 2.758, 10.657], [5.052, 7.988, 10.668], [1.78, 2.306, 10.509], [2.573, 0.771, 5.828], [4.541, 2.48, 6.963], [5.128, 10.182, 5.993], [2.532, 1.184, 16.856], [3.526, 0.849, 18.152], [9.698, 7.501, 13.106], [0.904, 2.12, 14.108], [6.111, 5.302, 9.823], [6.187, 9.026, 11.255], [3.667, 4.131, 18.779], [0.848, 3.576, 10.355], [1.691, 5.241, 12.138], [2.347, 10.496, 7.264], [5.946, 2.392, 10.875], [4.578, 6.407, 7.743], [9.792, 3.832, 9.995], [9.715, 5.293, 10.686], [6.03, 6.852, 10.048], [9.703, 10.026, 11.684], [7.896, 7.128, 7.911], [5.435, 1.147, 6.675], [3.135, 2.264, 6.167], [9.962, 4.317, 6.955], [7.492, 10.712, 12.249], [4.354, 2.448, 8.57], [2.32, 7.533, 7.653], [6.473, 6.124, 5.985], [8.878, 5.3, 6.232], [1.109, 0.936, 5.148], [4.146, 8.474, 9.402], [0.96, 6.769, 8.128], [9.624, 3.639, 8.402], [4.681, 8.892, 6.878], [5.628, 5.337, 7.135], [1.94, 1.812, 9.002], [3.78, 10.468, 5.069], [8.261, 8.048, 12.459], [7.306, 8.878, 15.157], [0.885, 9.993, 9.546], [6.047, 5.86, 21.633], [7.302, 2.358, 23.214], [0.849, 1.929, 16.089], [6.139, 2.157, 19.293], [8.77, 5.862, 21.819], [6.048, 2.359, 21.632], [6.01, 0.609, 23.589], [7.407, 7.388, 16.507], [6.008, 7.615, 23.588], [0.324, 9.462, 18.165], [10.09, 0.558, 20.033], [2.091, 4.11, 19.247], [0.755, 4.111, 23.58], [9.886, 7.61, 22.107], [1.224, 3.858, 15.948], [10.1, 7.653, 20.003], [7.323, 7.95, 19.65], [1.611, 9.338, 19.559], [10.385, 9.031, 16.106], [7.304, 9.357, 23.214], [4.833, 0.634, 20.081], [3.522, 2.361, 21.828], [6.05, 9.355, 21.63], [9.885, 4.11, 22.106], [0.756, 0.61, 23.581], [7.287, 0.236, 19.241], [8.772, 9.359, 21.82], [7.012, 1.434, 14.714], [0.256, 7.356, 11.864], [4.634, 7.613, 22.118], [8.841, 4.2, 15.977], [8.452, 7.608, 23.637], [3.197, 4.11, 23.64], [4.813, 7.49, 19.974], [6.009, 4.113, 23.589], [10.345, 5.43, 17.798], [8.449, 4.11, 23.632], [2.047, 9.359, 23.214], [10.198, 2.444, 17.832], [0.755, 7.61, 23.581], [2.048, 7.346, 19.025], [10.038, 4.068, 19.963], [6.262, 6.007, 19.538], [4.103, 5.304, 17.764], [0.691, 2.301, 19.536], [0.798, 5.854, 21.624], [7.096, 4.735, 10.955], [2.048, 5.858, 23.213], [7.304, 5.86, 23.214], [1.831, 8.709, 15.942], [4.737, 4.361, 20.01], [7.225, 3.967, 19.623], [9.885, 0.611, 22.108], [3.52, 9.363, 21.828], [3.196, 0.611, 23.643], [3.521, 5.862, 21.827], [0.795, 2.358, 21.626], [8.451, 0.609, 23.636], [4.636, 0.611, 22.119], [7.147, 2.591, 17.514], [10.468, 5.502, 15.642], [8.873, 9.304, 19.334], [5.611, 9.312, 19.32], [4.636, 4.113, 22.117], [4.508, 9.457, 14.01], [0.72, 5.895, 19.464], [1.871, 6.137, 14.94], [0.797, 9.356, 21.626], [8.768, 2.359, 21.82], [2.049, 2.36, 23.212], [3.194, 7.61, 23.641], [8.655, 4.027, 18.051], [5.746, 8.234, 17.495], [7.446, 5.782, 17.9], [3.4, 9.561, 18.511], [5.134, 0.534, 17.691], [9.235, 1.227, 13.432], [7.6, 3.095, 12.946], [6.085, 7.874, 13.527], [8.497, 9.096, 17.438], [9.499, 7.22, 16.223], [4.135, 2.575, 18.429], [3.448, 7.513, 17.152], [9.554, 6.082, 13.854], [2.416, 8.163, 13.559], [7.15, 0.278, 16.581], [6.37, 6.238, 15.193], [4.673, 4.568, 10.088], [2.234, 0.954, 19.358], [2.454, 4.009, 13.904], [5.38, 0.951, 13.207], [6.634, 3.779, 15.051]]}, "notes_on_the_results": {"known_limit": "Where our DFT code holds a lanthanide's 4f shell in the core, it uses pslibrary's PAW files with an added f projector. That projector was set by agreement with VASP, so a repeat in VASP isn't wholly independent. "}, "run_times": ["melt and quench of 2 cells with the learned potential PET-MAD, 64 runs (164 atoms): 2,869 to 5,592 s each on 4 vCPUs (AMD EPYC, Intel Xeon).", "r²SCAN relaxation in our DFT code, 127 runs (164 atoms): 146 to 1,504 s each on 16 vCPUs (AMD EPYC, Intel Xeon).", "HSE06 single point in our DFT code, 4 runs (164 atoms): 504 to 680 s each on 16 vCPUs (AMD EPYC, Intel Xeon)."]}